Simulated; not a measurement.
{"formula": "BeZnSn2As4", "space_group": "I-4", "property": "point defect", "of": {"defect": "Zn vacancy"}, "method": {"name": "r²SCAN supercell at one k-point, searched from several starting structures in PBEsol, corrected for its size, and set against HSE06's band edges", "program": "VASP 6.6.1, with our DFT code for the band edges and the permittivity, and pydefect 0.10.1 for the correction", "known_error": "This sort of defect wasn't checked systematically, but donors' levels deeper than 0.1 eV were 0.4 eV from measured ones on average, and anion vacancies' 0.6 eV; formation energies were 0.5 eV off for Schottky and Frenkel pairs, nearly all in halides, and a like calculation of neutral oxygen vacancies was 0.8 eV off."}, "notes": ["Charges from +2 to −2 were calculated, in a supercell of 48 atoms whose images lie 10.7 Å apart. There, at one mean-value k-point, away from Γ, VASP relaxed 25 defect structures with PBEsol, and then, with r²SCAN, the best at each charge that the defect held. A relaxation stops, often at its first step in the second functional, once it is predicted to gain under 4 meV more in the first or 8 meV in the second, and that gain is counted. One that runs out of steps may have up to 50 meV left. The size correction (after Kumagai and Oba) uses a static permittivity of 14.3 to 14.4 by axis.", "The remaining notes are on the crystal's structure and ground state.", "With spin–orbit coupling a gap in r²SCAN is usually too narrow, so it needn't be nearer the real one than the gap without."], "caution": "Some of these results are doubtful; see the notes after them.", "values": {"host_band_gap_eV": 1.15, "stable_charges": [2, 1, 0, -2], "further_charges_may_be_stable": true, "transition_levels": [{"charges": "+2/+1", "above_valence_band_eV": 0.02, "below_conduction_band_eV": 1.13}, {"charges": "+1/0", "above_valence_band_eV": 0.27, "below_conduction_band_eV": 0.88}, {"charges": "0/-2", "above_valence_band_eV": 0.29, "below_conduction_band_eV": 0.86}], "formation_energy_with_fermi_level_at_valence_band_top_eV": {"+2": 1.63, "+1": 1.66, "0": 1.93, "-1": 2.29, "-2": 2.51}, "formation_energy_with_fermi_level_in_mid_gap_eV": 1.36, "growth_for_these_energies": {"favours_the_defect": "most", "chemical_potentials_from_elements_at_0_K_eV": {"Zn": -0.88}, "in_equilibrium_with": ["the phases into which the crystal would decompose, in its place", "solid ZnSnAs₂ from the Materials Project", "solid SnAs₂ (structure by analogy)"]}, "opposite_growth": {"chemical_potentials_from_elements_at_0_K_eV": {"Zn": -0.04}, "in_equilibrium_with": ["the phases into which the crystal would decompose, in its place", "elemental Be", "solid BeSnAs₂ from the Materials Project", "solid ZnSnAs₂ from the Materials Project"], "adds_to_formation_energy_eV": 0.85}, "unpaired_electrons": {"+2": 0, "+1": 1, "0": 0, "-2": 0}, "capture_of_a_carrier": {"charge_before": 0, "captures": "electron", "zero_phonon_line_eV": 0.79, "relaxation_energy_eV": 1.0, "mean_phonon_energy_meV": null, "huang_rhys_factor": null, "classical_barrier_to_nonradiative_capture_eV": null, "emission_peak_if_radiative_eV": null, "emission_width_at_300_K_eV": null}}, "structure": {"cell": {"a": 5.73, "c": 11.554}, "sites": [["Be", "2a", 0, 0, 0], ["Zn", "2c", 0, 0.5, 0.25], ["Sn", "2b", 0, 0, 0.5], ["Sn", "2d", 0, 0.5, 0.75], ["As", "8g", 0.2119, 0.2362, 0.1197]], "relaxed_in": "r²SCAN", "starting_structure": "a calculated one from the Open Quantum Materials Database"}, "ground_state": {"method": "r²SCAN", "program": "our DFT code", "energy_above_hull_meV_per_atom": 5, "magnetic_order": "none"}, "notes_on_the_results": {"notes": ["Aligned by the mean electrostatic potential, HSE06's valence-band top lies 0.19 eV below r²SCAN's, and its conduction-band bottom 0.17 eV above r²SCAN's, whose gap is 0.79 eV with the supercell's settings. These values leave out spin–orbit coupling, which narrows the ground state's gap by 0.11 eV. Unless it is said below, a deep level stays put while those edges move, so its depth changes by that edge's shift.", "The level (0/−2) takes more than one electron at once, but there the charge −1 lies 0.07 eV higher, so near that a negative U isn't shown.", "At a charge of −2, its 4 nearest As (at first 2.45 Å away) move about 0.2 Å inwards. At a charge of 0, one As atom nearby moves 1.8 Å towards the site, and then has 3 As at 2.53 to 2.80 Å and 1 Sn at 3.03 Å. At a charge of +1, with one unpaired electron and 63% of the atoms' spin on two Sn and two As, one As atom nearby moves 2.2 Å, into the empty site, and then has 3 As at 2.50 to 2.55 Å. At a charge of +2, one As atom nearby moves 2.3 Å, into the empty site, and then has 3 As at 2.49 to 2.52 Å.", "These energies put the crystal 5 meV per atom above its competing phases of other formulas, which is within the functional's error, so it is taken as level with them, which narrows the chemical potentials' range or fixes them.", "At a charge of 0 the defect can capture an electron from the conduction-band bottom, which frees 0.79 eV. The atoms then rearrange, by 15.6 amu^½ Å in mass-weighted distance, and give 1.00 eV to phonons, which is more than that, so it gives off no light. An atom moves by 1.5 Å or more, so that distance is too long if a like site lies nearer. By the forces that set off that motion, the phonons' mean energy is 6 meV, and so the Huang–Rhys factor is 163. The two states' parabolas cross 0.01 eV up, which is the classical barrier to capture without light. Any error in HSE06's gap passes into these energies. This capture is at the level (0/−1), 0.36 eV above the valence-band top and 0.79 eV below the conduction-band bottom. That isn't among the levels above, since the state at a charge of −1 misses being stable by 0.07 eV where it comes nearest. In that state, with one unpaired electron and 50% of the atoms' spin on two As, its 4 nearest As (at first 2.45 Å away) move about 0.15 Å inwards. One pair of parabolas doesn't describe so long a move, so the phonons' energy, the Huang–Rhys factor and the barrier can't be trusted. In our tests in GaN, this method's emission peaks were 0.15 to 0.9 eV too low.", "At a charge of 0 or above, the vacancy's holes can bond the anions around it in many ways. So further starting structures brought those anions together, or moved one towards the empty site. The most promising new structures, if any, were also relaxed in r²SCAN, and count where it finds them clearly lower. A still lower one isn't ruled out. That near the valence-band top, and at so high a charge, (+2/+1) may not lie in the gap at all, given the error of the correction for the cell's size.", "The level (+2/+1) lies inside r²SCAN's own valence band, and would leave the gap if it moved with that edge to HSE06's. At a charge of +1 and +2 it has in effect become As on Zn's site beside a vacancy of As. No barrier to that change was calculated, so a plain vacancy may persist, with other levels. Only the nearest neighbours are listed, so longer bonds may be left out.", "The remaining notes are on the crystal's structure and ground state.", "At its size, the gap in r²SCAN is typically 20 to 40% too narrow, by our tests, and can be under half the real one."]}, "run_times": {"this_property": ["Our DFT code, r²SCAN single point (8 atoms, 4×4×4 k-mesh): 10 s on 4 vCPUs (Intel Xeon Platinum 8488C).", "Our DFT code, HSE06 single point with band energies (8 atoms, 75 k-points, bands at 2 k-points): 56 s on 16 vCPUs (AMD EPYC).", "Our DFT code, r²SCAN single point with band energies (8 atoms, 5×5×5 k-mesh, bands at 4 k-points): 11 s on 4 vCPUs (Intel Xeon Platinum 8488C).", "Our DFT code, r²SCAN DFPT Γ-point phonons, permittivity and Born charges with their ground state (8 atoms, 200 k-points, further k-points of its own for the field's response): 5.3 min on 4 vCPUs (Intel Xeon 6975P-C).", "pydefect, finite-size charge corrections, 25 runs: 2 s each on 4 vCPUs, summing to 50 s.", "Its runs, timed or not, include those on the perfect crystal, and any on an element, but not those behind its hull of competing phases."]}}